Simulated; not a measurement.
{"formula": "Na2CeAcSe4", "space_group": "P2/m", "property": "relaxed structure and formation energy", "method": {"name": "r²SCAN+rVV10", "program": "dft", "known_error": "On compounds with a large volume per atom in our tests, it missed measured formation enthalpies by 0.06 eV per atom and volumes by 1.7% on average."}, "notes": ["A learned potential took the relaxation's first steps, and DFT finished it. No distortion of lower symmetry was looked for, except any that an order of spins or orbitals brings, so the crystal may be unstable against one.", "The values with spin–orbit coupling rest on a further run, with no atom moved and the spins started along c. All the others leave it out.", "The hull is built from a list of measured and predicted phases of these elements, in the same method. Most of those were relaxed by a learned potential and then loosely by DFT, which in a few left the potential's cell as it was.", "A label such as Na1 counts that element's sites, in the structure's order.", "The formation energy is relative to bcc Na, fcc Ce, fcc Ac and trigonal Se.", "Our list of phases has no other structure of this formula, so none was compared.", "r²SCAN leaves the 4f electron of trivalent Ce at the Fermi level, which can make an insulator a metal. A partly filled 4f shell has several states in r²SCAN, and a calculation can end in one that is up to 0.1 eV per atom above the lowest.", "Actinium has no stable isotope, so this crystal is radioactive.", "Its gap is called direct or indirect in the zone of the magnetic cell, which is twice as large as the crystal's primitive cell and folds its bands.", "r²SCAN+rVV10 can choose the wrong magnetic order, or give one to a crystal that really has none.", "The moment on Ce is the spin alone, without the orbital moment, which opposes the spin and is usually larger."], "caution": "Some of these results are doubtful; see the notes after them.", "structure": {"cell": {"a": 7.319, "b": 4.393, "c": 7.618, "beta": 110.34}, "sites": [["Na", "1a", 0, 0, 0], ["Na", "1f", 0, 0.5, 0.5], ["Ce", "1e", 0.5, 0.5, 0], ["Ac", "1g", 0.5, 0, 0.5], ["Se", "2m", 0.258, 0, 0.7611], ["Se", "2n", 0.253, 0.5, 0.2414]], "relaxed_in": "r²SCAN+rVV10", "before_relaxation": {"source": "a calculated one from the Alexandria database", "space_group": "P2/m", "cell": {"a": 7.434, "b": 4.42, "c": 7.654, "beta": 110.05}, "sites": [["Na", "1a", 0, 0, 0], ["Na", "1f", 0, 0.5, 0.5], ["Ce", "1e", 0.5, 0.5, 0], ["Ac", "1g", 0.5, 0, 0.5], ["Se", "2m", 0.2631, 0, 0.7637], ["Se", "2n", 0.2573, 0.5, 0.2428]]}}, "values": {"formation_energy_eV_per_atom": -1.968, "energy_above_hull_meV_per_atom": 6, "cohesive_energy_eV_per_atom": 4.63, "band_gap_eV": 1.05, "gap_is_direct": true, "least_direct_gap_eV": 1.05, "density_g_per_cm3": 5.27, "volume_Å3_per_atom": 28.71, "magnetic_order": "antiferromagnetic", "kind_of_order_is_decided_in_this_method": false, "net_moment_μB_per_formula_unit": 0.0, "formation_energy_with_spin_orbit_eV_per_atom": -1.966, "band_gap_with_spin_orbit_eV": 1.0, "dimensions_of_bonding": 3, "is_polar": false, "nearest_neighbours_Å": {"Ce–Se": 2.99, "Na–Se": 3.04, "Ac–Se": 3.08}, "neighbours": {"Na1": "6 Se at 3.04 Å [NaSe₆ octahedron]", "Na2": "6 Se (4 at 3.12 and 2 at 3.14 Å) [NaSe₆ octahedron]", "Ce": "6 Se (2 at 2.99 and 4 at 3.01 Å) [CeSe₆ octahedron, angles 86 to 94°]", "Ac": "6 Se (4 at 3.08 and 2 at 3.09 Å) [AcSe₆ octahedron, angles 86 to 94°]", "Se1": "2 Ce at 3.01 Å, 3 Na (1 at 3.04 and 2 at 3.12 Å) and 1 Ac at 3.09 Å", "Se2": "1 Ce at 2.99 Å, 3 Na (2 at 3.04 and 1 at 3.14 Å) and 2 Ac at 3.08 Å"}, "lowest_mixture_of_other_formulas": [{"formula": "NaAcSe2", "space_group": "R-3m", "share_of_atoms": 0.5, "formation_energy_eV_per_atom": -2.0, "structure_is_by_analogy": true}, {"formula": "NaCeSe2", "space_group": "R-3m", "share_of_atoms": 0.5, "formation_energy_eV_per_atom": -1.948, "structure_is_from": "the Materials Project"}], "energy_above_that_mixture_meV_per_atom": 6}, "notes_on_the_results": {"notes": ["The lowest orders that were compared lie within 1 meV per magnetic atom of each other, so in this method the crystal would order only below about 10 K, if at all, unless other pairs of spins couple more strongly.", "Through its 6 Se, Na1 shares edges with 6 Na, 4 Ce and 2 Ac, and corners with 6 Ac. Through its 6 Se, Na2 shares edges with 6 Na, 2 Ce and 4 Ac, and corners with 6 Ce. Through its 6 Se, Ce shares edges with 6 Na, 2 Ce and 4 Ac, and corners with 6 Na. Through its 6 Se, Ac shares edges with 6 Na, 4 Ce and 2 Ac, and corners with 6 Na.", "The magnetic order is undecided, since the lowest states are too close to rank with confidence.", "The gap depends on the order: in r²SCAN+rVV10 and on the same k-points, another state, with a net moment of 1.0 μB per formula unit, has a gap that is 0.09 eV narrower.", "Beside the open 4f shell of trivalent Ce, the gap in r²SCAN+rVV10 usually opens at the 4f levels, and one of this size was typically a third of HSE06's in our tests."]}, "run_times": {"relaxation_and_ground_state": ["The learned potential PET-MAD, first guess at the structure, which DFT may not use (8 atoms): 18 s on 4 vCPUs (Intel Xeon).", "r²SCAN+rVV10 single point, 7 runs (8 atoms): from 41 s (54 k-points, light settings) to 1.9 min (48 k-points, spin-polarised) on 4 vCPUs (Intel Xeon), summing to 6.8 min.", "r²SCAN+rVV10 single point, 11 runs (spin-polarised): from 21 s (16 atoms, 24 k-points, light settings) to 87 s (16 atoms, 90 k-points) on 16 vCPUs (Intel Xeon), summing to 8.2 min.", "r²SCAN+rVV10 relaxation (8 atoms, 80 k-points, spin-polarised, 7 steps): 79 s on 16 vCPUs (Intel Xeon).", "r²SCAN+rVV10 single point with band energies, 3 runs (16 atoms, spin-polarised): from 62 s (16 k-points, bands at 11 k-points) to 2.1 min (90 k-points, bands at 40 k-points) on 16 vCPUs (Intel Xeon), summing to 5.0 min.", "r²SCAN+rVV10+SOC single point with band energies (16 atoms, 16 k-points, bands at 11 k-points): 11 min on 16 vCPUs (Intel Xeon).", "Together these used 7.2 vCPU-hours."]}}